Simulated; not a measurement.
{"formula": "Li4PbCoO6", "space_group": "C2", "property": "magnetic ordering temperature, exchange couplings and magnons", "method": {"name": "r²SCAN+U (U = 2.3 eV on Co) fit to collinear orders' energies, with a classical Monte Carlo", "program": "The DFT code and UppASD 6.0.2", "known_error": "On oxides and fluorides with a U it was mostly too low, and came within a quarter of the measured ordering temperature for 7 of 9 in our first test but only 1 of 11 in a second, where it gave 0.1 to 2 times the measured one, and it was far too high for a ferromagnetic iodide."}, "notes": ["These values belong to the calculated collinear order, which may well not be the real one, and another order would have others.", "The couplings are from the energies of collinear orders, with the relaxed crystal held. 10 runs were made, in cells of up to 24 atoms. The k-meshes have 45 to 48 points.", "They are fitted to E = −Σ J e·e over pairs of unit vectors, so a positive J favours parallel spins. There are 5 couplings, out to 6.7 Å, which take in those of longer bonds. They have as many terms as there are energies, so nothing tests the fit.", "The model leaves out anisotropy, which can hold a collinear order against a small gain.", "The Curie–Weiss temperature is much rougher than an ordering temperature, and can have the wrong sign where couplings compete.", "A coupling's neighbours are the number of such pairs that an atom of its first site has, on average.", "With the same couplings, quantum spins S would have mean-field and Curie–Weiss temperatures (S + 1)/S times as large as these classical ones.", "With a U the couplings and magnons may still be too strong. Classical spins order too low, which can hide that in the temperature.", "The values leave out spin–orbit coupling.", "The remaining notes are on the crystal's structure and ground state.", "In our tests on oxides, the gap in r²SCAN with a U missed measured ones by 0.5 eV on average, and was about as often too wide as too narrow.", "r²SCAN+U can choose the wrong magnetic order, or give one to a crystal that really has none."], "caution": "Some of these results are doubtful; see the notes after them.", "structure": {"cell": {"a": 5.179, "b": 9.178, "c": 5.069, "beta": 108.09}, "sites": [["Li", "2a", 0, 0, 0], ["Li", "2a", 0, 0.2827, 0], ["Li", "2a", 0, 0.6147, 0], ["Li", "2b", 0, 0.4688, 0.5], ["Pb", "2b", 0, 0.8033, 0.5], ["Co", "2b", 0, 0.1335, 0.5], ["O", "4c", 0.2298, 0.1333, 0.2739], ["O", "4c", 0.2164, 0.2793, 0.7316], ["O", "4c", 0.2201, 0.9866, 0.7323]], "relaxed_in": "r²SCAN+U (U = 2.3 eV on Co)", "starting_structure": "a calculated one from the Open Quantum Materials Database"}, "values": {"neel_temperature_K": null, "mean_field_temperature_K": null, "curie_weiss_temperature_K": -4.8, "model_keeps_the_order": false, "magnon_bandwidth_meV": null, "mean_spins_with_what_they_induce_μB": {"Co": 1.0}, "chief_couplings": [{"pair": "Co–Co", "distance_Å": 5.07, "neighbours": 2, "spins": "parallel", "J_meV": 0.1}, {"pair": "Co–Co", "distance_Å": 5.18, "neighbours": 2, "spins": "opposed", "J_meV": -0.28}, {"pair": "Co–Co", "distance_Å": 5.27, "neighbours": 4, "spins": "half opposed", "J_meV": -0.25}, {"pair": "Co–Co", "distance_Å": 6.02, "neighbours": 2, "spins": "opposed", "J_meV": -0.01}, {"pair": "Co–Co", "distance_Å": 6.73, "neighbours": 4, "spins": "half opposed", "J_meV": 0.03}]}, "ground_state": {"method": "r²SCAN+U", "program": "dft", "energy_above_hull_meV_per_atom": 30, "magnetic_order": "antiferromagnetic"}, "notes_on_the_results": {"notes": ["All of one atom's couplings add up to: Co +0.79 meV. In such a sum each counts as positive where it favours this order. In the model, parallel spins lie 1.0 meV per spin above this order, with the structure held.", "Cooled in UppASD, the model ends in a spiral or canted state, 0.10 meV per spin below this order. That gain is 20.2% of the cooled state's energy. In that state the Co–Co pairs at 5.27 Å that are parallel in this order have a mean cosine of −0.38, and the Co–Co pairs at 5.27 Å that are opposed in this order have a mean cosine of −0.40.", "In a classical Monte Carlo (UppASD) the cooled state orders at 2.1 K, against 3.8 K in mean field. Since that state isn't the collinear order that was calculated, neither of its temperatures is given as a value."]}, "run_times": {"this_property": ["r²SCAN+U single point, 4 runs (24 atoms, 48 k-points, spin-polarised): 19 to 27 s each on 16 vCPUs (Intel Xeon), summing to 89 s.", "r²SCAN+U single point, 6 runs (24 atoms, spin-polarised): from 37 s (45 k-points) to 57 s (48 k-points) on 4 vCPUs (Intel Xeon), summing to 4.6 min.", "UppASD, classical Heisenberg Monte Carlo temperature scan with the model's ground state (2 spins and 14 couplings per cell, supercells of some thousands of spins): 70 s on 16 vCPUs (AMD EPYC).", "Together these used 61 vCPU-minutes."]}}